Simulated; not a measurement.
{"formula": "Ba2CuTeO6", "space_group": "P-1", "property": "the electronic and static permittivities, Born charges and optical vibrations at Γ", "method": {"name": "the dielectric response, starting from the crystal as relaxed in r²SCAN", "program": "our DFT code", "run_in": "r²SCAN, with HSE06's ε∞", "as_run": ["Our DFT code calculated the vibrations at Γ and the Born charges in r²SCAN, from the forces and the Berry phases with atoms moved, for the relaxed crystal, in its magnetic order. Perturbation theory here doesn't take that functional with spin, so the electronic permittivity is HSE06's, on the same structure. In our tests HSE06's electronic permittivity was 5% below the measured one in MnO, and 7 to 25% below PBEsol+U's in four oxides."], "by_quantity": ["birefringence: HSE06, on the structure from r²SCAN, of the electrons alone, at long wavelengths; in size", "electronic permittivity: HSE06, on the structure from r²SCAN", "refractive index: HSE06, on the structure from r²SCAN, of the electrons alone, at long wavelengths"], "in_general": "Perturbation theory gives the electronic permittivity and, except in most magnets, the Born charges. Where it can't take the ground state's functional, another stands in. Harmonic vibrations give the ions' part. Against measurements, r²SCAN's electronic permittivity was typically 5% off (HSE06's 2%), at worst 31% high or 66% low, and the top frequency 3%. Across 120 crystals, r²SCAN's static permittivity was typically 4% off below 20, and 21% above. Our DFT code gives the electrons' response and force constants. A repeat uses VASP. Our own scripts take slopes where runs give only forces or Berry phases, impose symmetry and sum rules, find the modes, and apply Gonze and Lee's formulas."}, "notes": ["Our DFT code calculated the vibrations at Γ and the Born charges in r²SCAN, from the forces and the Berry phases with atoms moved, for the relaxed crystal, in its magnetic order. Perturbation theory here doesn't take that functional with spin, so the electronic permittivity is HSE06's, on the same structure. In our tests HSE06's electronic permittivity was 5% below the measured one in MnO, and 7 to 25% below PBEsol+U's in four oxides."], "structure": {"cell": {"a": 5.722, "b": 5.878, "c": 10.138, "alpha": 74.19, "beta": 88.72, "gamma": 61.06}, "sites": [["Ba", "2i", 0.1278, 0.7388, 0.3772], ["Ba", "2i", 0.2929, 0.4345, 0.8517], ["Cu", "2i", 0.3962, 0.1837, 0.2152], ["Te", "1a", 0, 0, 0], ["Te", "1f", 0.5, 0, 0.5], ["O", "2i", 0.1547, 0.6386, 0.1251], ["O", "2i", 0.1622, 0.0957, 0.1268], ["O", "2i", 0.1665, 0.1998, 0.3757], ["O", "2i", 0.328, 0.8826, 0.9105], ["O", "2i", 0.3709, 0.2756, 0.5931], ["O", "2i", 0.3798, 0.7963, 0.6418]], "relaxed_in": "r²SCAN", "starting_structure": "a calculated one from the Open Quantum Materials Database"}, "values": {"electronic_permittivity": "3.92 (in HSE06, on the structure from r²SCAN)", "static_permittivity": 15.7, "refractive_index": "1.979 (in HSE06, on the structure from r²SCAN)", "birefringence": "0.087 (in HSE06, on the structure from r²SCAN)", "lowest_optical_vibration_at_Γ_in_cm⁻¹": "53 (in r²SCAN)", "highest_vibration_at_Γ_without_the_longitudinal_shift_in_cm⁻¹": "696 (in r²SCAN)", "highest_vibration_at_Γ_with_the_longitudinal_shift_in_cm⁻¹": 720}, "notes_on_the_results": {"notes": ["Electronic permittivity ε∞, with the ions held: principal values of 3.76, 3.89 and 4.10, with a mean of 3.92. Well below the gap and above the vibrations, the mean gives a refractive index of 1.979, and the birefringence is 0.087.", "Born charges in e, as means over directions, with their range over an element's sites: Ba +2.80 to +2.87, Cu +2.00, Te +4.61 to +5.49, O −2.26 to −1.99.", "Static permittivity, with the ions free and the cell held: principal values of 13.6, 16.1 and 17.3, with a mean of 15.7. Of the 11.7 that the ions add to the mean, 2.22 comes from the vibration at 112 cm⁻¹ (kinetic energy 43% Ba, 32% O and 23% Te), 1.30 from that at 129 cm⁻¹ (55% Ba, 16% Te, 15% Cu and 14% O) and 0.94 from that at 90 cm⁻¹ (77% Ba and 11% Te). The lowest vibration that adds 0.1 or more is at 59 cm⁻¹ (54% Ba, 25% Te and 18% O), and adds 0.12. The polar vibrations' mean frequency, weighted by what each adds and taken over inverse squares, is 134 cm⁻¹.", "Optical vibrations at Γ, without the longitudinal shift, run from 53 to 696 cm⁻¹, and number 57. The lowest one's kinetic energy is 50% O, 39% Ba and 11% Cu, and the highest one's 87% O and 12% Te. With the field that a long polar wave brings, the highest frequency in any direction is 720 cm⁻¹.", "For comparison, the crystal was relaxed again and calculated wholly in PBEsol, with a U of 7 eV on Cu. Its volume there is 1.2% smaller. That gives a mean electronic permittivity of 4.84 and a static one of 17.1, with the lowest vibration at 57 cm⁻¹."]}, "run_times": {"this_calculation": ["Our DFT code, r²SCAN finite-difference Γ-point phonons with their ground state (40 atoms, 48 k-points, spin-polarised): 3.5 h on 16 vCPUs (AMD EPYC).", "Our DFT code, r²SCAN single point with Berry-phase polarisation, 61 runs (40 atoms, 112 k-points, spin-polarised): 10 to 21 min each on 16 vCPUs (AMD EPYC), summing to 13 h.", "Our DFT code, HSE06 single point (40 atoms, 16 k-points, spin-polarised): 1.9 min on 16 vCPUs (AMD EPYC).", "Our DFT code, HSE06 DFPT permittivity and Born charges with their ground state (40 atoms, 16 k-points, spin-polarised): 80 min on 32 vCPUs (AMD EPYC).", "Our DFT code, PBEsol+U single point, 3 runs (40 atoms, spin-polarised): from 14 s (16 k-points) to 39 s (84 k-points) on 16 vCPUs (AMD EPYC), summing to 67 s.", "Our DFT code, PBEsol+U search for the lowest filling of the orbitals (40 atoms, 6 k-points, spin-polarised, light settings): 31 s on 4 vCPUs (AMD EPYC).", "Our DFT code, PBEsol+U relaxation (40 atoms, 16 k-points, spin-polarised, 7 steps): 39 s on 16 vCPUs (AMD EPYC).", "Our DFT code, PBEsol+U single point with band energies, 2 runs (40 atoms, 84 k-points, spin-polarised): 47 s (bands at 29 k-points) and 81 s (bands at 85 k-points) on 16 vCPUs (AMD EPYC).", "Our DFT code, PBEsol+U DFPT Γ-point phonons, permittivity and Born charges with their ground state (40 atoms, 36 k-points, 96-point k-mesh for the field's response in a reduced basis, spin-polarised): 2.9 h on 32 vCPUs (AMD EPYC).", "Together these used 410 vCPU-hours."]}}